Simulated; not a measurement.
{"formula": "TiPt4Zn3", "space_group": "Pmma", "property": "electric field gradients and quadrupole couplings", "method": {"name": "r²SCAN", "program": "dft", "known_error": "These runs use's own PAW data, which differ from the ground state's."}, "notes": ["The gradients are for atoms at rest. Vzz is the tensor's principal value of largest size. A coupling is the size of eQVzz/h, for the isotope's tabulated quadrupole moment Q (Stone, IAEA, INDC(NDS)-0833, 2021). A site's number counts its element's sites in the structure's order.", "Spin–orbit coupling is left out, which can move the gradients at and beside Pt. In our tests it moved some heavy elements' by next to nothing, and Bi's in Bi₂Se₃ by over half."], "caution": "Some of these results are doubtful; see the notes after them.", "structure": {"cell": {"a": 8.975, "b": 5.642, "c": 4.582}, "sites": [["Ti", "2a", 0, 0, 0], ["Pt", "4h", 0, 0.252, 0.5], ["Pt", "4k", 0.25, 0.253, 0.0933], ["Zn", "2b", 0, 0.5, 0], ["Zn", "2e", 0.25, 0, 0.5919], ["Zn", "2f", 0.25, 0.5, 0.5934]], "relaxed_in": "r²SCAN", "starting_structure": "a calculated one from the Alexandria database"}, "values": {"sites": {"Ti": {"Vzz_1e21_V_per_m2": -1.6, "asymmetry": 0.32, "isotope": "49Ti", "quadrupole_coupling_size_MHz": 9.55, "highest_NQR_line_MHz": 2.02}, "Pt1": {"Vzz_1e21_V_per_m2": 17.8, "asymmetry": 0.47, "Vzz_axis": "at 57° to its shortest bond (to Zn)"}, "Pt2": {"Vzz_1e21_V_per_m2": -8.2, "asymmetry": 0.28, "Vzz_axis": "towards a neighbouring Pt"}, "Zn1": {"Vzz_1e21_V_per_m2": -2.11, "asymmetry": 0.62, "isotope": "67Zn", "quadrupole_coupling_size_MHz": 6.21, "highest_NQR_line_MHz": 1.75}, "Zn2": {"Vzz_1e21_V_per_m2": 2.32, "asymmetry": 0.21, "isotope": "67Zn", "quadrupole_coupling_size_MHz": 6.84, "highest_NQR_line_MHz": 2.03}, "Zn3": {"Vzz_1e21_V_per_m2": 1.84, "asymmetry": 0.35, "isotope": "67Zn", "quadrupole_coupling_size_MHz": 5.43, "highest_NQR_line_MHz": 1.59}}}, "ground_state": {"method": "r²SCAN", "program": "dft", "energy_above_hull_meV_per_atom": 12, "magnetic_order": "none"}, "notes_on_the_results": {"notes": ["By Löwdin's projections in the DFT code, Pt1's d orbitals hold 9.19 electrons, and dxy + dx²−y² − (dxz + dyz)/2 − dz² is −0.01, with z along the axis of Vzz; Pt2's d orbitals hold 9.17 electrons, and dxy + dx²−y² − (dxz + dyz)/2 − dz² is +0.06, with z along the axis of Vzz. These counts move charge from anions to cations, so they compare only between sites with like neighbours, and to about 0.03 electron. A positive imbalance makes Vzz more positive, but uneven p orbitals, which aren't counted, often outweigh it.", "The gradient at Pt1 and Pt2 is what is left of large parts that cancel.", "At Ti, Zn1, Zn2 and Zn3, a coarser mesh of k-points may change the gradient by up to a quarter, or by 0.04 × 10²¹ V/m² where it is small.", "We haven't compared a gradient at Pt1 and Pt2 with measurement, so the known error doesn't cover it."]}, "run_times": {"this_property": ["r²SCAN single point with electric field gradients (16 atoms, 800 k-points): 2.3 min on 4 vCPUs (Intel Xeon).", "r²SCAN single point with electric field gradients on a coarser k-mesh as a check (16 atoms, 392 k-points): 22 s on 4 vCPUs (AMD EPYC).", "r²SCAN single point (16 atoms, 392 k-points): 32 s on 16 vCPUs (Intel Xeon).", "Together these used 19 vCPU-minutes."]}}